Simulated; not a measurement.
{"formula": "Ba4SnBi4", "space_group": "P4_2/nmc", "property": "Mössbauer parameters", "of": {"nucleus": "119Sn"}, "method": {"name": "r²SCAN+rVV10", "program": "dft", "known_error": "In our tests its isomer shifts missed 27 measured ones by 0.12 mm/s on average, and its splittings were typically a quarter off, and too large for tin(II)."}, "notes": ["The parameters are for atoms at rest. Velocities are for the γ ray of 23.87 keV. The splitting has the sign of eQVzz, for the excited level's tabulated quadrupole moment Q of −132 mb (Stone, IAEA, INDC(NDS)-0833, 2021).", "The isomer shift is against CaSnO₃ or SnO₂, from the density at the nucleus by a straight line that is fitted to the measured shifts of 27 sites. How well it ranks similar crystals hasn't been tested.", "Spin–orbit coupling is left out, which can move the gradients at and beside Sn and Bi. In our tests it moved some heavy elements' by next to nothing, and Bi's in Bi₂Se₃ by over half."], "caution": "The crystal's structure or ground state is in some doubt; see the notes after the results.", "structure": {"origin_choice": 2, "cell": {"a": 10.207, "c": 7.41}, "sites": [["Ba", "8g", 0.25, 0.0133, 0.5548], ["Sn", "2a", 0.75, 0.25, 0.75], ["Bi", "8g", 0.25, 0.5106, 0.0348]], "relaxed_in": "r²SCAN+rVV10", "starting_structure": "a calculated one from the Alexandria database"}, "values": {"sites": {"Sn": {"isomer_shift_mm_per_s": 1.98, "quadrupole_splitting_mm_per_s": 0.01, "Vzz_1e21_V_per_m2": -0.085, "asymmetry": 0, "Vzz_axis": "along c"}}}, "ground_state": {"method": "r²SCAN+rVV10", "program": "dft", "energy_above_hull_meV_per_atom": 41, "magnetic_order": "none"}, "notes_on_the_results": {"notes": ["By Löwdin's projections, Sn's valence shell holds 1.31 s and 2.49 p electrons, of which the p orbital along the axis of Vzz holds 0.83 electrons, and the two across it 0.83 each on average. These counts move charge from anions to cations, so they compare only between sites with like neighbours, and to about 0.03 electron. In our tests an imbalance of under 0.2 electron followed the gradient poorly. In a few test crystals an s electron was worth about +3.6 mm/s of shift, and a p electron −0.4.", "The remaining notes are on the crystal's structure and ground state.", "The ground state's bands, in r²SCAN+rVV10, touch or overlap only slightly, and that functional can close a real gap.", "Spin–orbit coupling takes the ground state's density of states at the Fermi level from 0.08 to 0.13 per eV per atom."]}, "run_times": {"this_property": ["r²SCAN+rVV10 single point with electric field gradients, 2 runs (18 atoms): 19 s (175 k-points) and 26 s (250 k-points) on 16 vCPUs (AMD EPYC).", "r²SCAN+rVV10 single point (18 atoms, 175 k-points): 27 s on 16 vCPUs (AMD EPYC).", "Together these used 19 vCPU-minutes."]}}